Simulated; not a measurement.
{"formula": "Gd3Si2S8Br", "space_group": "C2/c", "property": "effective masses", "method": {"name": "r²SCAN without spin–orbit coupling or phonons, as the bare bands' conductivity masses, averaged over each edge's carriers at 300 K", "program": "The DFT code and BoltzTraP2 26.3.1", "known_error": "We have no test on magnets or on bands as narrow as its electrons', whose masses depend strongly on the functional, and whose real carriers often hop as small polarons."}, "notes": ["A carrier's mass is the harmonic mean over directions.", "The distance to the next band is the least at one k-point, among the states within 0.1 eV of the edge.", "Spin–orbit coupling on its heavy atoms can change the masses markedly.", "The moments are held in their order, which a real crystal may have lost at 300 K. Another order, even of nearly the same energy, can halve or double a heavy mass.", "Values are capped at 50 mₑ. A heavier mass is only rough, and the interpolation's noise can make it far too light.", "Coordinates of k are in the reciprocal axes of the conventional cell.", "The remaining notes are on the crystal's structure and ground state.", "The gap in r²SCAN is typically 20 to 30% too narrow, by our tests.", "r²SCAN can choose the wrong magnetic order, or give one to a crystal that really has none."], "caution": "Some of these results are doubtful; see the notes after them.", "structure": {"cell": {"a": 15.744, "b": 7.526, "c": 10.809, "beta": 100.19}, "sites": [["Gd", "4e", 0, 0.1335, 0.25], ["Gd", "8f", 0.2011, 0.3747, 0.6801], ["Si", "8f", 0.1569, 0.0372, 0.0227], ["S", "8f", 0.0678, 0.1693, 0.5315], ["S", "8f", 0.1421, 0.2559, 0.1398], ["S", "8f", 0.1442, 0.0959, 0.8293], ["S", "8f", 0.2175, 0.4352, 0.4121], ["Br", "4e", 0, 0.5139, 0.25]], "relaxed_in": "r²SCAN", "starting_structure": "a measured one from the Crystallography Open Database"}, "values": {"electron_mass_mₑ": "over 50", "electron_masses_by_direction_mₑ": {"at 17° from a": "over 50", "along b": "over 50", "at 17° from the normal to the ab plane": "over 50"}, "electron_density_of_states_mass_mₑ": 36, "effective_density_of_conduction_states_at_300_K_per_cm3": 5.4e+21, "conduction_bottom_at": "zone-boundary point k = (1, 0, −0.5)", "distance_to_the_next_conduction_band_of_its_spin_eV": 0.0, "hole_mass_mₑ": 2.2, "hole_masses_by_direction_mₑ": {"at 3° from a": 0.97, "along b": 3.6, "at 3° from the normal to the ab plane": 20}, "hole_density_of_states_mass_mₑ": 4.2, "effective_density_of_valence_states_at_300_K_per_cm3": 2.1e+20, "valence_top_at": "Γ", "distance_to_the_next_valence_band_of_its_spin_eV": 0.0}, "ground_state": {"method": "r²SCAN", "program": "dft", "energy_above_hull_meV_per_atom": 4, "magnetic_order": "antiferromagnetic", "kind_of_order_is_decided_in_this_method": false}, "notes_on_the_results": {"notes": ["Electrons, whose edge lies at the zone-boundary point k = (1, 0, −0.5): 500 mₑ at 17° from a, 560 along b and 920 at 17° from the normal to the ab plane, with a harmonic mean of 620. Their density-of-states mass, with all bands and valleys, is 35.8 mₑ. At the edge's own wavevector, the next band of its spin lies 0.02 eV higher. Among the states within 0.1 eV of the edge, that vertical distance falls to zero.", "HSE06 puts the conduction bottom at Γ, so the electrons' masses may differ from these.", "The conduction bottom is probably gadolinium's empty 4f level, as it chiefly was in 161 of the 162 similar crystals with such heavy electrons whose edges we analysed. The electrons' masses then depend strongly on where that level falls, and in one repeat a second code's was nearly three times as heavy.", "The remaining notes are on the crystal's structure and ground state.", "The magnetic order is undecided, since the lowest states are too close to rank with confidence."]}, "run_times": {"this_property": ["r²SCAN single point with band energies, 8 runs (28 atoms, 72 k-points, spin-polarised): from 70 s (bands at 16 k-points) to 4.6 min (bands at 264 k-points) on 16 vCPUs (AMD EPYC), summing to 28 min.", "BoltzTraP2, band interpolation and Boltzmann transport (28 atoms, 56 bands, 500 irreducible k-points): 47 s on 4 vCPUs (AMD EPYC).", "Together these used 7.4 vCPU-hours."]}}